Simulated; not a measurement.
{"formula": "CaMg30MnO32", "space_group": "P4/mmm", "property": "Bader charges", "method": {"name": "r²SCAN+U (U = 1.7 eV on Mn), with Bader's analysis of the density", "program": "our DFT code", "known_error": "In our tests on over 100 crystals, our DFT code's and VASP's mean charges of an element differed by 0.01 e in the median, and by about 0.3 e at most, in perchlorates, where our DFT code's match a calculation with all the electrons."}, "notes": ["A Bader charge is not an oxidation state: in a salt it's usually smaller, and in an alloy it also counts how the atoms share the space.", "Our own script averages the atoms' charges, and gives any maximum of the density on a bond between two like atoms of a non-metal or metalloid to those atoms.", "The remaining notes are on the crystal's structure and ground state.", "In our tests on oxides of divalent Mn or Ni, the gap in r²SCAN with a U was mostly too narrow, by up to 1.8 eV.", "r²SCAN+U can choose the wrong magnetic order, or give one to a crystal that really has none."], "caution": "The crystal's structure or ground state is in some doubt; see the notes after the results.", "structure": {"cell": {"a": 8.474, "c": 8.474}, "sites": [["Ca", "1a", 0, 0, 0], ["Mg", "1b", 0, 0, 0.5], ["Mg", "1d", 0.5, 0.5, 0.5], ["Mg", "2e", 0, 0.5, 0.5], ["Mg", "2f", 0, 0.5, 0], ["Mg", "4j", 0.2521, 0.2521, 0], ["Mg", "4k", 0.2503, 0.2503, 0.5], ["Mg", "8s", 0.253, 0, 0.2531], ["Mg", "8t", 0.2493, 0.5, 0.2514], ["Mn", "1c", 0.5, 0.5, 0], ["O", "2g", 0, 0, 0.2627], ["O", "2h", 0.5, 0.5, 0.2571], ["O", "4i", 0, 0.5, 0.2531], ["O", "4l", 0.262, 0, 0], ["O", "4m", 0.2519, 0, 0.5], ["O", "4n", 0.2454, 0.5, 0], ["O", "4o", 0.2497, 0.5, 0.5], ["O", "8r", 0.2501, 0.2501, 0.2498]], "relaxed_in": "r²SCAN+U (U = 1.7 eV on Mn)", "starting_structure": "a calculated one from the Materials Project"}, "values": {"mean_charges_e": {"Ca": 1.47, "Mg": 1.74, "Mn": 1.46, "O": -1.73}, "mean_basin_volumes_Å3": {"Ca": 9.8, "Mg": 4.5, "Mn": 9.0, "O": 14.2}}, "ground_state": {"method": "r²SCAN+U", "program": "our DFT code", "energy_above_hull_meV_per_atom": 20, "magnetic_order": "ferromagnetic", "kind_of_order_is_decided_in_this_method": false}, "notes_on_the_results": {"notes": ["The remaining notes are on the crystal's structure and ground state.", "The magnetic order is undecided, since the lowest states are too close to rank with confidence. The spins lie 8.5 Å or more apart and hardly couple, so they would be paramagnetic at all but the lowest temperatures.", "The gap depends on the order: in r²SCAN+U and on the same k-points, another state, with opposed spins and no net moment, has a gap that is 0.06 eV wider."]}, "run_times": {"this_property": ["Our DFT code, r²SCAN+U single point with Bader charges (64 atoms, 128 k-points, spin-polarised): 1.8 min on 16 vCPUs (AMD EPYC)."]}}